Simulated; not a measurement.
{"material": "amorphous B₄₄N₃₀H₁₈C₈ at 1.921 g/cm³", "family": "covalent amorphous films", "design": {"base": "B", "second": "H", "second_percent": 18, "third": "N", "third_percent": 30, "fourth": "C", "fourth_percent": 8, "packing": 64}, "nominal_atomic_percent": {"B": 44.0, "C": 8.0, "H": 18.0, "N": 30.0}, "method": "One cell of this glass, which learned potentials quenched from the melt and DFT then relaxed. One cell's values scatter about the glass's. Springs hindered gas molecules from forming while it was hot, and where there is Si they also hinder any O from bonding to C or H. The density is an input. So fast a quench leaves far more dangling bonds than a real film has, and the composition may really crystallise or unmix. VASP then calculated the cells in r²SCAN+rVV10 at one k-point, without spin. A cell counts as relaxed if no force is over 0.15 eV/Å. A learned potential proposes how the ions follow a strain or a field, and directions in which it slides are pinned. That can leave one cell's modulus a fifth too high. The moduli are Voigt's averages, an upper bound. Neighbours are counted within 0.4 Å of the sum of their covalent radii but not across four-membered rings, and their means are over the atoms other than hydrogen. The mean bond length averages each kind of bond's median, and leaves out bonds to hydrogen. The formation energy is from the elements' crystals and molecules, whose runs had their own cutoff and k-meshes, with no correction. The electrons' responses are plain r²SCAN's. The spectrum is of independent electrons on a finer mesh, with the empty bands raised by HSE06's shift. The index is at 633 nm, from ε∞ in a finite field, with that spectrum's dispersion. A defect's absorption can pull a cell's index below √ε∞.", "check_against_measurements": {"summary": "Against measurements on deposited films, at their measured densities, this method's mean error, and its root-mean-square error in a change, were: Young's modulus 15% high and 31% (9 cases, and 4 with no value); index 31% high and 76% (10 cases, and 7 with no value); dielectric constant κ 4% low and 23% (13 cases, and 1 with no value). Over amorphous materials of all sorts, they were 1% high and 2% for 50 bond lengths, and 1% high and 13% for 53 coordination numbers. The index did no better than predicting no change. No formation energy or thermal conductivity was compared.", "properties": {"Young's modulus": {"bar": "missed, with an error in a change of 31%, against a bar of 22% and 143% for predicting no change", "least_change_taken_as_resolved": "37%"}, "dielectric constant κ": {"bar": "missed, with an error in a change of 23%, against a bar of 15% and 40% for predicting no change", "least_change_taken_as_resolved": "27%"}, "mean bond length": {"bar": "missed, with an error in a change of 2.7% among films, against a bar of 2% and 22% for predicting no change", "least_change_taken_as_resolved": "4%"}, "mean coordination number": {"bar": "missed, with an error in a change of 13% (15% among films), against a bar of 10% and 69% for predicting no change", "least_change_taken_as_resolved": "17%"}}, "failed": {"refractive index": "an error in a change of 76%, against a bar of 3.5% and 18% for predicting no change"}}, "atoms_in_the_cell": {"B": 50, "C": 9, "H": 20, "N": 34}, "density_g_per_cm3": 1.921, "youngs_modulus_gpa": 148.198, "mean_coordination": 3.14, "mean_bond_length_angstrom": 1.508, "formation_energy_ev_per_atom": -0.519, "pressure_gpa": -1.935, "static_dielectric_constant": 6.172, "refractive_index": 2.308, "bulk_modulus_gpa": 105.956, "shear_modulus_gpa": 58.489, "electronic_dielectric_constant": 4.398, "hse06_gap_between_levels_at_gamma_ev": 2.029, "failures": [], "structure_from_the_learned_potential": {"cubic_cell_side_angstrom": 9.966, "positions_angstrom": {"B": [[2.779, 7.555, 7.291], [8.976, 5.879, 7.964], [1.882, 2.267, 5.249], [6.959, 8.097, 3.596], [8.272, 0.289, 3.925], [3.299, 5.334, 5.927], [9.609, 5.573, 3.012], [1.756, 3.978, 1.966], [0.689, 5.041, 9.631], [1.703, 7.998, 5.047], [9.427, 8.403, 0.651], [9.503, 3.648, 1.629], [2.366, 1.5, 9.451], [4.391, 5.635, 8.183], [7.458, 0.217, 0.956], [3.861, 7.392, 2.219], [2.604, 9.919, 6.292], [3.078, 5.28, 0.251], [1.164, 7.402, 2.098], [7.097, 2.947, 1.016], [7.437, 8.157, 7.373], [9.55, 8.148, 3.774], [9.458, 2.508, 4.53], [5.513, 8.67, 0.752], [5.029, 3.907, 6.804], [6.848, 5.486, 7.062], [9.147, 1.122, 1.094], [8.117, 5.096, 0.194], [1.706, 7.364, 9.67], [5.627, 4.393, 3.938], [0.584, 0.25, 4.857], [4.391, 2.231, 4.209], [5.936, 0.16, 3.061], [8.177, 4.699, 3.698], [4.323, 5.447, 3.721], [3.702, 3.71, 5.95], [0.105, 3.789, 6.449], [3.719, 0.556, 7.659], [3.333, 9.631, 1.183], [6.329, 6.536, 3.185], [5.605, 4.916, 0.317], [0.347, 2.154, 1.709], [4.408, 0.926, 3.119], [4.124, 3.264, 1.461], [2.337, 6.802, 4.081], [3.036, 1.981, 2.081], [6.064, 8.893, 8.165], [6.796, 6.89, 9.191], [2.823, 9.426, 8.691], [7.016, 2.395, 3.964]], "C": [[6.192, 1.196, 7.123], [3.418, 6.204, 7.143], [5.589, 3.524, 1.0], [8.737, 9.037, 7.233], [3.232, 2.014, 8.259], [9.476, 2.754, 7.472], [9.929, 5.373, 6.751], [7.568, 6.66, 7.793], [5.337, 0.32, 8.029]], "H": [[1.007, 5.64, 7.017], [9.747, 5.924, 5.825], [9.65, 8.467, 7.064], [7.399, 4.915, 6.173], [2.661, 2.714, 7.639], [4.096, 2.565, 8.658], [4.956, 8.453, 4.021], [8.853, 9.568, 8.187], [3.817, 0.496, 6.352], [6.249, 0.798, 6.107], [5.376, 0.773, 9.031], [0.013, 1.786, 7.485], [9.294, 3.099, 8.484], [5.8, 2.234, 7.035], [0.901, 3.861, 9.673], [7.203, 1.292, 7.514], [8.622, 7.548, 0.442], [1.325, 1.989, 9.761], [8.654, 9.821, 6.484], [8.477, 2.561, 7.051]], "N": [[4.134, 8.384, 1.237], [6.035, 8.119, 9.407], [0.626, 8.817, 4.54], [7.094, 1.013, 3.62], [5.848, 8.911, 3.976], [1.832, 5.889, 9.702], [9.443, 1.044, 4.387], [1.686, 2.51, 2.167], [6.811, 5.207, 3.615], [3.292, 2.711, 5.033], [8.862, 9.682, 0.793], [0.665, 3.139, 5.187], [2.466, 7.209, 2.66], [4.851, 6.513, 2.857], [7.74, 1.626, 0.887], [0.885, 7.962, 0.788], [4.37, 5.467, 9.612], [2.774, 0.191, 9.942], [5.606, 4.907, 7.503], [1.715, 0.85, 5.541], [8.254, 3.247, 4.106], [0.012, 6.966, 3.017], [3.028, 4.352, 1.357], [3.149, 5.742, 4.508], [3.324, 0.566, 2.297], [2.459, 8.493, 6.178], [5.697, 2.991, 4.198], [8.22, 3.954, 1.068], [9.277, 5.483, 9.324], [8.266, 8.783, 3.75], [2.369, 8.099, 8.613], [6.288, 9.582, 1.499], [0.454, 4.676, 2.129], [6.817, 5.715, 0.081]]}}, "structure_relaxed_by_dft": {"cubic_cell_side_angstrom": 9.966, "positions_angstrom": {"B": [[2.762, 7.541, 7.277], [9.004, 5.991, 7.872], [1.815, 2.253, 5.277], [6.955, 8.023, 3.62], [8.24, 0.219, 3.958], [3.386, 5.371, 5.853], [9.649, 5.483, 2.971], [1.873, 3.874, 1.994], [0.733, 5.104, 9.521], [1.727, 7.989, 5.008], [9.385, 8.356, 0.762], [9.76, 3.631, 1.324], [2.298, 1.446, 9.582], [4.421, 5.65, 8.128], [7.456, 0.237, 1.06], [3.88, 7.32, 2.157], [2.537, 9.91, 6.311], [3.133, 5.284, 0.192], [1.159, 7.317, 2.082], [7.309, 2.992, 0.962], [7.467, 8.307, 7.432], [9.541, 8.076, 3.769], [9.418, 2.444, 4.52], [5.53, 8.674, 0.762], [5.101, 3.96, 6.778], [6.907, 5.594, 7.016], [9.216, 1.085, 1.079], [8.222, 5.169, 0.105], [1.711, 7.369, 9.676], [5.639, 4.363, 3.857], [0.545, 0.197, 4.85], [4.29, 2.258, 4.154], [5.881, 0.114, 3.229], [8.194, 4.609, 3.638], [4.369, 5.445, 3.683], [3.782, 3.726, 5.902], [0.043, 3.85, 6.418], [3.617, 0.604, 7.722], [3.254, 9.478, 1.21], [6.357, 6.469, 3.142], [5.704, 4.965, 0.205], [0.565, 2.114, 1.397], [4.302, 0.807, 3.176], [4.439, 3.669, 1.221], [2.371, 6.794, 4.036], [2.771, 1.573, 2.68], [6.05, 8.945, 8.204], [6.832, 6.937, 9.141], [2.769, 9.43, 8.708], [6.973, 2.343, 3.97]], "C": [[6.12, 1.269, 7.279], [3.431, 6.196, 7.111], [5.803, 3.521, 0.885], [8.751, 9.19, 7.258], [3.039, 2.037, 8.336], [9.396, 2.843, 7.457], [9.933, 5.432, 6.674], [7.585, 6.763, 7.734], [5.225, 0.344, 8.112]], "H": [[1.027, 5.627, 6.954], [9.801, 5.964, 5.72], [9.656, 8.639, 6.986], [7.442, 5.03, 6.11], [2.374, 2.665, 7.73], [3.868, 2.678, 8.68], [4.945, 8.319, 4.004], [8.939, 9.679, 8.226], [3.72, 0.571, 6.43], [6.244, 0.901, 6.256], [5.233, 0.741, 9.143], [9.948, 1.901, 7.548], [9.125, 3.216, 8.443], [5.693, 2.296, 7.212], [0.908, 3.922, 9.462], [7.105, 1.385, 7.738], [8.558, 7.498, 0.801], [1.209, 1.953, 0.022], [8.599, 0.049, 6.559], [8.45, 2.558, 6.966]], "N": [[4.135, 8.325, 1.175], [6.088, 8.149, 9.429], [0.623, 8.77, 4.519], [7.042, 0.947, 3.72], [5.824, 8.814, 4.015], [1.896, 5.898, 9.721], [9.414, 0.985, 4.377], [1.766, 2.425, 2.295], [6.836, 5.136, 3.524], [3.266, 2.675, 5.098], [8.851, 9.663, 0.801], [0.612, 3.117, 5.192], [2.483, 7.146, 2.615], [4.892, 6.455, 2.768], [7.832, 1.638, 0.988], [0.856, 7.911, 0.792], [4.428, 5.504, 9.565], [2.72, 0.153, 0.044], [5.683, 4.956, 7.459], [1.676, 0.823, 5.532], [8.215, 3.182, 4.097], [0.016, 6.88, 3.012], [3.129, 4.256, 1.285], [3.192, 5.733, 4.459], [3.193, 0.285, 2.453], [2.452, 8.486, 6.17], [5.628, 2.955, 4.131], [8.407, 3.977, 0.89], [9.351, 5.626, 9.232], [8.255, 8.716, 3.748], [2.321, 8.103, 8.591], [6.242, 9.62, 1.536], [0.566, 4.585, 2.1], [6.897, 5.749, 0.017]]}}, "run_times": ["melt and quenches on learned NEPs in LAMMPS, and an anneal on PET-MAD-S 1.6, 6 runs (111 to 115 atoms): 7,809 to 10,138 s each on 4 vCPUs (AMD EPYC).", "r²SCAN+rVV10 relaxation in VASP, 5 runs (111 to 115 atoms): 459 to 1,167 s each on 16 vCPUs (AMD EPYC, Intel Xeon).", "r²SCAN response to a field in VASP, 4 runs (111 to 115 atoms): 793 to 1,518 s each on 16 vCPUs (AMD EPYC).", "r²SCAN+rVV10 force constants in VASP, 3 runs (111 to 115 atoms): 407 to 998 s each on 16 vCPUs (AMD EPYC).", "r²SCAN+rVV10 elastic constants in VASP, 4 runs (111 to 115 atoms): 673 to 1,652 s each on 16 vCPUs (AMD EPYC, Intel Xeon).", "HSE06 levels in VASP, 4 runs (111 to 115 atoms): 86 to 108 s each on 16 vCPUs (AMD EPYC, Intel Xeon).", "r²SCAN optical spectrum in VASP, 4 runs (111 to 115 atoms): 226 to 441 s each on 16 vCPUs (AMD EPYC).", "r²SCAN+rVV10 force constants in VASP, with no result: 420 s on 16 vCPUs (AMD EPYC).", "r²SCAN+rVV10 elastic constants in VASP, with no result: 457 s on 16 vCPUs (Intel Xeon).", "r²SCAN response to a field in VASP (again, by damped steps, as the Born charges had missed their sum rule) (111 atoms): 1,171 s on 16 vCPUs (AMD EPYC)."]}